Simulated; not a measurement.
{"formula": "Sc4CS2", "space_group": "Cmmm", "property": "orbital make-up of the electronic states", "method": {"name": "r²SCAN, with Löwdin's projections of the states", "program": "our DFT code", "known_error": "In our tests on 61 crystals, our DFT code and VASP agreed within 0.05 eV on a centre and 1 point on a share nine times in ten, but another choice of orbitals often changes a share by 10 to 60% of itself, and typically moves a centre by 0.1 eV, or by 0.3 for an early metal's d and 0.7 for a metal's p."}, "notes": ["Our DFT code projects the states on free atoms' orbitals, made orthogonal by Löwdin's method, and our own script averages over energy, so counts and shares are approximate.", "A shell's centre is the mean energy of the middle 80% of its filled states, over all its element's atoms, and its marks are the means around their 10% and 90% points. Its count includes its share of the bonds, so a formally empty shell has one too.", "Energies are from the Fermi level, and states are counted down to −17 eV. A shell may have gaps between its marks, so its centre is a mean and needn't be a level. Weight in a distant band can pull a mark far out, and the centre too.", "Densities of states are of both spins, and are converged to about 5%, except beside narrow peaks and in dips. Those at the Fermi level are averaged over about 0.1 eV, so beside a steep edge they take in its tail.", "The rest of the states lies in shells that aren't named, such as most elements' outer s, or in no orbital, as between the atoms. Most metals' empty p shells aren't projected on, so their neighbours' counts and shares take in part of that weight.", "The d shell of Sc is wide enough to take in part of the neighbours' states, so its weight in the filled states and at the Fermi level can be too high."], "structure": {"cell": {"a": 7.232, "b": 10.105, "c": 3.526}, "sites": [["Sc", "4g", 0.2847, 0, 0], ["Sc", "4j", 0, 0.2755, 0.5], ["C", "2c", 0.5, 0, 0.5], ["S", "4e", 0.25, 0.25, 0]], "relaxed_in": "r²SCAN", "starting_structure": "a calculated one from the Alexandria database"}, "values": {"filled_shells": {"Sc 3d": {"electrons_per_atom": 1.9, "centre_eV": -2.68, "lower_mark_eV": null, "upper_mark_eV": -0.2}, "C 2p": {"electrons_per_atom": 3.5, "centre_eV": -2.59, "lower_mark_eV": -3.4, "upper_mark_eV": -2.2}, "S 3p": {"electrons_per_atom": 4.7, "centre_eV": -5.38, "lower_mark_eV": -6.4, "upper_mark_eV": -4.2}}, "states_at_the_fermi_level_per_eV_per_atom": 0.45, "mean_states_per_eV_per_atom_in_ranges_from_the_fermi_level": {"−1.5 to 0 eV": 0.38, "−0.3 to 0 eV": 0.6, "0 to 0.3 eV": 0.37, "0 to 1.5 eV": 0.53}, "shares_at_the_fermi_level_percent": {"Sc 3d": 85, "S 3p": 3, "C 2p": 2, "the rest": 10}, "states_at_the_fermi_level_per_eV_per_atom_of_its_element": {"Sc 3d": 0.67, "C 2p": 0.053, "S 3p": 0.043}}, "ground_state": {"method": "r²SCAN", "program": "our DFT code", "energy_above_hull_meV_per_atom": 38, "magnetic_order": "none"}, "notes_on_the_results": {"notes": ["Part of Sc 3d lies far down, among the s bands, which pull its lower mark down to −8.4 eV, so that isn't given as a value.", "Within 1.5 eV of the Fermi level the density of states, per eV and atom and averaged over about 0.1 eV, is highest (0.84) at +1.45 eV. Unaveraged, it is under 0.002, as in a gap or a very light band, from about −2.07 to −1.47 eV."]}, "run_times": {"this_property": ["Our DFT code, r²SCAN single point with density of states (7 atoms, 360 k-points, 2,299-point k-mesh for the density of states): 13 s on 16 vCPUs (AMD EPYC)."]}}